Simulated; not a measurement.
{"formula": "Rb5Rh2O6", "space_group": "C2/c", "property": "relaxed structure and formation energy", "method": {"name": "r²SCAN", "program": "dft", "known_error": "On oxides and halides in our tests, it missed measured formation enthalpies by 0.07 eV per atom and volumes by 1% on average. Its competing phases and elements may have used any of our builds. Put on one zero, their energies agreed within 0.13 meV per atom in nine of ten, but about one magnetic run in fifty ended in another state."}, "notes": ["A learned potential took the relaxation's first steps, and DFT finished it. No distortion of lower symmetry was looked for, except any that an order of spins or orbitals brings, so the crystal may be unstable against one.", "The hull is built from a list of measured and predicted phases of these elements, in the same method. Most of those were relaxed by a learned potential and then loosely by DFT, which in a few left the potential's cell as it was.", "In our tests the cohesive energies of 22 transition metals missed by 0.4 eV per atom on average, and a compound carries its elements' errors in proportion.", "A label such as Rb1 counts that element's sites, in the structure's order.", "The formation energy is relative to bcc Rb, fcc Rh and O₂ molecules.", "Our list of phases has no other structure of this formula, so none was compared.", "Its gap is called direct or indirect in the zone of the magnetic cell, which is twice as large as the crystal's primitive cell and folds its bands.", "The calculation leaves out spin–orbit coupling, which is strong on Rh, and can change or remove the moments, and with them the order and any gap.", "r²SCAN can choose the wrong magnetic order, or give one to a crystal that really has none."], "caution": "Some of these results are doubtful; see the notes after them.", "values": {"formation_energy_eV_per_atom": -1.237, "energy_above_hull_meV_per_atom": 9, "cohesive_energy_eV_per_atom": 3.67, "band_gap_eV": 0.63, "gap_is_direct": false, "least_direct_gap_eV": 0.66, "density_g_per_cm3": 4.34, "volume_Å3_per_atom": 21.44, "magnetic_order": "antiferromagnetic", "kind_of_order_is_decided_in_this_method": true, "net_moment_μB_per_formula_unit": 0.0, "dimensions_of_bonding": 3, "is_polar": false, "nearest_neighbours_Å": {"Rh–O": 1.87, "Rb–O": 2.73}, "neighbours": {"Rb1": "4 O (2 at 2.79 and 2 at 2.88 Å) [RbO₄, with angles of 78, 87, 94 and 179°]", "Rb2": "6 O at 2.73 to 3.13 Å", "Rb3": "6 O (5 at 2.80 to 3.14 and 1 at 3.59 Å), 3 Rh (1 at 3.41, 1 at 3.43 and 1 at 3.58 Å) and 2 Rb at 3.55 and 3.64 Å [1 more O at 4.23 Å]", "Rh": "4 O (2 at 1.87, 1 at 1.99 and 1 at 2.01 Å) [RhO₄ square, angles 78 to 99°]", "O1 and O3": "1 Rh at 1.87 Å and 5 Rb at 2.79 to 3.13 Å", "O2": "2 Rh at 1.99 and 2.01 Å (102° apart) and 4 Rb (3 at 2.73 to 3.14 and 1 at 3.59 Å)"}, "shortest_distances_of_other_pairs_Å": {"Rh–Rh": 3.1, "Rb–Rh": 3.27}, "lowest_mixture_of_other_formulas": [{"formula": "Rb4RhO4", "space_group": "I4/m", "share_of_atoms": 0.692, "formation_energy_eV_per_atom": -1.27, "structure_is_from": "Alexandria"}, {"formula": "Rb2Rh3O6", "space_group": "C2/m", "share_of_atoms": 0.169, "formation_energy_eV_per_atom": -1.195, "structure_is_from": "Alexandria"}, {"formula": "Rb3Rh2O4", "space_group": "Cmcm", "share_of_atoms": 0.139, "formation_energy_eV_per_atom": -1.19, "structure_is_by_analogy": true}], "energy_above_that_mixture_meV_per_atom": 9}, "structure": {"cell": {"a": 11.39, "b": 7.248, "c": 13.529, "beta": 93.36}, "sites": [["Rb", "4e", 0, 0.1061, 0.25], ["Rb", "8f", 0.0759, 0.2196, 0.5226], ["Rb", "8f", 0.1694, 0.4976, 0.819], ["Rh", "8f", 0.2084, 0.3906, 0.0769], ["O", "8f", 0.0638, 0.4039, 0.1346], ["O", "8f", 0.1595, 0.1538, 0.0097], ["O", "8f", 0.2202, 0.1019, 0.3667]], "relaxed_in": "r²SCAN", "before_relaxation": {"source": "a calculated one from the Alexandria database", "space_group": "C2/c", "cell": {"a": 11.513, "b": 7.362, "c": 13.873, "beta": 93.41}, "sites": [["Rb", "4e", 0, 0.1057, 0.25], ["Rb", "8f", 0.0761, 0.2212, 0.52], ["Rb", "8f", 0.169, 0.4938, 0.8167], ["Rh", "8f", 0.2089, 0.3896, 0.0774], ["O", "8f", 0.0643, 0.3993, 0.1359], ["O", "8f", 0.1603, 0.1533, 0.0102], ["O", "8f", 0.2185, 0.0999, 0.3663]]}}, "notes_on_the_results": {"notes": ["Through its 4 O, Rh shares an edge with 1 Rh. That count leaves out Rb.", "Without a U, the gap in r²SCAN of a compound with moments on an open d shell can be several times too narrow."]}, "run_times": {"relaxation_and_ground_state": ["The learned potential PET-MAD, first guess at the structure, which DFT may not use (26 atoms): 14 s on 4 vCPUs (Intel Xeon).", "r²SCAN single point, 2 runs (26 atoms): 15 s (24 k-points, light settings) and 39 s (16 k-points, spin-polarised) on 4 vCPUs (Intel Xeon).", "r²SCAN single point, 18 runs (spin-polarised): from 10 s to 57 s (both of those: 26 atoms, 24 k-points, light settings) on 16 vCPUs (Intel Xeon), summing to 7.9 min.", "r²SCAN relaxation, 2 runs (26 atoms, 36 k-points, spin-polarised): 30 s (6 steps) and 85 s (8 steps) on 16 vCPUs (Intel Xeon).", "r²SCAN single point with band energies, 2 runs (52 atoms, 36 k-points, spin-polarised): 1.9 min (bands at 44 k-points) and 2.0 min (bands at 58 k-points) on 16 vCPUs (Intel Xeon).", "Together these used 3.7 vCPU-hours."]}}